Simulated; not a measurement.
{"formula": "BaP10", "space_group": "Cmc2_1", "property": "surface energy and band edges", "of": {"face": "(0 1 0)", "termination": "BaP, with 2 P at 0.80 Å beneath it as cut"}, "method": {"name": "r²SCAN on a slab, with HSE06 for the band edges that are marked so", "program": "dft", "known_error": "In our tests on ten faces, ionisation energies were on average 0.4 eV off in HSE06 and 0.8 in r²SCAN, and up to 1.1 and 1.7 too low (MgO), and seven faces' affinities 0.3 and 0.4 eV off on average, and up to 0.9 and 1.2; the surface energy is untested."}, "notes": ["The band edges are the crystal's own, and leave out the face's states in the gap.", "The slab is bare and stoichiometric. A learned potential (PET-OMat) chose its cut and starting positions, from which r²SCAN relaxed it, with its middle held. A reconstruction may have been missed.", "The remaining notes are on the crystal's structure and ground state.", "The gap in r²SCAN is typically 20 to 30% too narrow, by our tests."], "values": {"surface_energy_J_per_m2": 0.29, "ionisation_energy_eV": 4.29, "electron_affinity_eV": 2.82, "ionisation_energy_hse06_eV": 4.58, "electron_affinity_hse06_eV": 2.64, "gap_at_face_eV": 1.25, "filled_surface_states_above_valence_top_eV": 0.22, "tensile_surface_stress_averaged_over_directions_N_per_m": 0.1, "outer_atoms_move_out_from_slab_middle_A": {"P": 0.0, "Ba": -0.33}}, "structure": {"cell": {"a": 6.485, "b": 12.864, "c": 12.119}, "sites": [["Ba", "4a", 0, 0.1868, 0], ["P", "4a", 0, 0.0682, 0.4482], ["P", "4a", 0, 0.0907, 0.726], ["P", "4a", 0, 0.1879, 0.5779], ["P", "4a", 0, 0.3901, 0.4005], ["P", "4a", 0, 0.4087, 0.2234], ["P", "4a", 0, 0.4471, 0.9404], ["P", "8b", 0.2453, 0.3746, 0.8409], ["P", "8b", 0.2496, 0.0228, 0.1906]], "relaxed_in": "r²SCAN", "starting_structure": "a calculated one from the Materials Project", "slab": {"atoms": 66, "thickness_A": 19.3, "surface_cell": {"a": 6.48, "b": 12.12, "gamma": 90.0}}}, "ground_state": {"method": "r²SCAN", "program": "dft", "energy_above_hull_meV_per_atom": 0, "magnetic_order": "none"}, "notes_on_the_results": {"notes": ["The cut breaks 12.7 Ba–P (3.43 to 3.74 Å) bonds per nm², besides 2.5 Ba–P (3.93 Å) contacts, for the two new faces together."]}, "run_times": {"this_property": ["The learned potential PET-OMat, first guess at the structure, which DFT may not use (22 atoms): 12 s on 4 vCPUs (AMD EPYC).", "The learned potential PET-OMat, screening and relaxations of candidate slabs, 5 runs (at most 128 atoms): from 63 s (1 face) to 4.8 min (13 faces) on 16 vCPUs, summing to 12 min.", "r²SCAN relaxation in a fixed cell, 9 runs (cell with vacuum): from 30 s (44 atoms, 6 k-points, 7 steps) to 5.5 min (110 atoms, 18 k-points, 7 steps) on 16 vCPUs (AMD EPYC), summing to 16 min.", "r²SCAN single point, 28 runs: from 14 s (44 atoms, 12 k-points) to 6.0 min (110 atoms, 36 k-points, cell with vacuum) on 16 vCPUs (AMD EPYC), summing to 46 min.", "r²SCAN single point, 7 runs: from 19 s (22 atoms, 32 k-points) to 59 s (22 atoms, 80 k-points) on 4 vCPUs (AMD EPYC), summing to 4.1 min.", "r²SCAN single point with band energies, 3 runs (bands at 14 k-points, cell with vacuum): from 75 s (66 atoms, 12 k-points) to 3.4 min (110 atoms, 10 k-points) on 16 vCPUs (AMD EPYC), summing to 5.9 min.", "r²SCAN single point with band energies, 2 runs (22 atoms, bands at 1 k-point): 21 s (24 k-points) and 30 s (75 k-points) on 4 vCPUs (AMD EPYC).", "HSE06 single point with band energies (22 atoms, 75 k-points, bands at 5 k-points): 61 s on 32 vCPUs (AMD EPYC).", "HSE06 single point, 3 runs (cell with vacuum): from 2.3 min (44 atoms, 2 k-points) to 27 min (44 atoms, 6 k-points) on 16 vCPUs (AMD EPYC), summing to 44 min.", "HSE06 single point (66 atoms, 8 k-points, cell with vacuum): 65 min on 32 vCPUs (AMD EPYC).", "Together these used 68 vCPU-hours.", "These runs were for 8 cuts of its faces together."]}}